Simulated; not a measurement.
{"formula": "LaCuOSe", "space_group": "P4/nmm", "property": "relaxed structure and ground state", "method": {"name": "HSEsol", "program": "dft", "in_general": "The crystal is relaxed with density functional theory in a plane-wave PAW code, using HSEsol, a hybrid of PBEsol with a quarter of exact exchange at short range, with spin. DFT starts from a learned potential's guess (PET-MAD or PET-OMat) where that lies near the starting structure, and from the starting structure too where the guess goes far. A few collinear magnetic orders are tried wherever a moment survives, and the relaxation keeps the starting symmetry unless such an order lowers it. All this is at 0 K, for perfectly ordered crystals, without zero-point energy, spin–orbit coupling, a Hubbard U or long-range dispersion forces. Here r²SCAN relaxes each crystal first and searches its magnetic orders. HSEsol then relaxes it again on a coarser k-mesh, and its energy is corrected to the usual mesh by the change that r²SCAN shows between the two. In HSE06, where we tested it, that leaves an error of about 2 meV per atom in an insulator, and up to 20 in a metal. Where both functionals give a crystal no moments and a gap of over 0.15 eV, and r²SCAN shows that the coarser mesh displaces its structure, that is corrected in the same way.", "caveats": ["HSEsol keeps HSE06's screening length, which HSE06's authors chose partly by its agreement with 13 solids' measured band gaps, and this crystal may have been among them."]}, "values": {"volume_Å3_per_atom": 17.6, "density_g_per_cm3": 7.01, "formation_energy_eV_per_atom": -2.245, "band_gap_eV": 2.65, "least_direct_gap_eV": 2.65, "magnetic_order": "none"}, "structure": {"origin_choice": 2, "cell": {"a": 4.02, "c": 8.712}, "sites": [["La", "2c", 0.25, 0.25, 0.3599], ["Cu", "2a", 0.75, 0.25, 0], ["O", "2b", 0.75, 0.25, 0.5], ["Se", "2c", 0.25, 0.25, 0.8309]], "relaxed_in": "HSEsol", "starting_structure": "a measured one from the Crystallography Open Database", "before_relaxation": {"space_group": "P4/nmm", "origin_choice": 2, "cell": {"a": 4.067, "c": 8.798}, "sites": [["La", "2c", 0.25, 0.25, 0.3602], ["Cu", "2a", 0.75, 0.25, 0], ["O", "2b", 0.75, 0.25, 0.5], ["Se", "2c", 0.25, 0.25, 0.8302]]}}, "measured": ["Measured at an unlisted temperature: a = 4.067 Å and c = 8.798 Å (Ueda and Hosono, Thin Solid Films 411, 115, 2002; COD 1532344). The relaxed volume is 3.2% smaller. In the measured cell, the relaxed fractional coordinates put every atom within 0.01 Å of its measured place."], "notes_on_the_results": {"notes": ["Relaxed LaCuOSe: space group P4/nmm, 8 atoms in the primitive cell, 17.60 Å³ per atom, 7.01 g/cm³", "Neighbours: La has 4 O at 2.35 Å and 4 Se at 3.29 Å [1 more Se at 4.10 Å]. Cu has 4 Se at 2.49 Å and 4 Cu at 2.84 Å [CuSe₄ tetrahedron]. O has 4 La at 2.35 Å. Se has 4 Cu at 2.49 Å and 4 La at 3.29 Å. The shortest La–Cu distance is 3.72 Å and La–La 3.75 Å.", "Formation energy: −2.245 eV per atom, from double hcp La (space group P6_3/mmc), fcc Cu (space group Fm-3m), O₂ molecules and trigonal Se (space group P3_121).", "Magnetism: no moments.", "r²SCAN had relaxed the crystal to 18.14 Å³ per atom.", "Band gap (HSEsol): 2.65 eV, direct, at Γ. On this structure r²SCAN's gap is 1.86 eV, and direct."]}, "run_times": {"this_calculation": ["r²SCAN single point, 4 runs (8 atoms): from 4 s (75 k-points) to 8 s (294 k-points) on 4 vCPUs (AMD EPYC), summing to 26 s.", "r²SCAN relaxation (8 atoms, 64 k-points, 5 steps): 7 s on 4 vCPUs (AMD EPYC).", "HSEsol relaxation (8 atoms, 75 k-points, 7 steps): 2.0 min on 16 vCPUs (AMD EPYC).", "r²SCAN single point with band energies, 2 runs (8 atoms, 64 k-points): 5 s (bands at 3 k-points) and 7 s (bands at 63 k-points) on 4 vCPUs (AMD EPYC).", "HSEsol single point with band energies (8 atoms, 64 k-points, bands at 1 k-point): 31 s on 16 vCPUs (AMD EPYC).", "Together these used 44 vCPU-minutes."]}}